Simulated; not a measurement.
{"formula": "Ba3InSe4Br", "space_group": "I4/mcm", "property": "point defect", "of": {"defect": "In on Ba's site", "site": ["Ba", "8h", 0.1506, 0.6506, 0]}, "method": {"name": "HSE06 supercell at one k-point, with the atoms held where r²SCAN+rVV10 left them after a search in PBEsol, and corrected for its size", "program": "VASP 6.6.1, with our DFT code for the band gap and the permittivities, and pydefect 0.10.1 for the correction"}, "notes": ["Charges from +1 to −3 were calculated, in a supercell of 54 atoms whose images lie 9.7 Å apart. There, at one mean-value k-point, away from Γ, VASP relaxed 23 defect structures with PBEsol, and then, with r²SCAN+rVV10, the best at each charge that the defect held. A relaxation stops, often at its first step in the second functional, once it is predicted to gain under 4 meV more in the first or 8 meV in the second, and that gain is counted. One that runs out of steps may have up to 50 meV left. The size correction (after Kumagai and Oba) uses a static permittivity of 16 to 20 by axis. Of two sites it is on the one that is lowest at a charge of +1, by 0.48 eV in PBEsol. Its other charges were started only there, and on another site its levels may differ.", "VASP then ran HSE06 on six of the defect's structures and on the perfect cell, with the atoms held. Those are the states that were stable in r²SCAN or might become so, and the hybrid hasn't tested any other charge. The valence-band top is the perfect cell's highest level, moved by r²SCAN's step from its k-point to the true top, and the gap of 3.1 eV is HSE06's by our DFT code.", "Only the nearest neighbours are listed, so longer bonds may be left out.", "The remaining notes are on the crystal's structure and ground state.", "The gap in r²SCAN+rVV10 is typically 20 to 30% too narrow, by our tests."], "caution": "Some of these results are doubtful; see the notes after them.", "values": {"host_band_gap_eV": 3.15, "stable_charges": null, "transition_levels": [{"charges": "+1/-1", "above_valence_band_eV": 1.05, "below_conduction_band_eV": 2.1}, {"charges": "-1/-3", "above_valence_band_eV": null, "below_conduction_band_eV": null}]}, "structure": {"cell": {"a": 8.663, "c": 14.992}, "sites": [["Ba", "4a", 0, 0, 0.25], ["Ba", "8h", 0.1506, 0.6506, 0], ["In", "4b", 0, 0.5, 0.25], ["Se", "16l", 0.1614, 0.6614, 0.3578], ["Br", "4c", 0, 0, 0]], "relaxed_in": "r²SCAN+rVV10", "starting_structure": "a calculated one from the Open Quantum Materials Database"}, "ground_state": {"method": "r²SCAN+rVV10", "program": "our DFT code", "energy_above_hull_meV_per_atom": 0, "magnetic_order": "none"}, "notes_on_the_results": {"notes": ["The study in r²SCAN has these doubts. At a charge of −3, but for the move of the conduction-band bottom to HSE06's, electrons are bound hardly more deeply than in the perfect crystal, if at all, and may lie on the host. So that charge isn't counted. Whether a charge more negative than −1 is stable isn't known, since that turns on an energy that this method can't give. The hybrid ran only on its structures, so a level beside a charge of −3 isn't settled here either.", "As the Fermi level rises through the gap, the defect's charge seems to go from +1 to −1, then −3. (+1/−1) lies 1.05 eV above the valence-band top and 2.10 eV below the conduction-band bottom. It takes more than one electron at once (negative U), and there the charge 0 lies 0.20 eV higher. (−1/−3) isn't settled, and came out 3.07 eV above the valence-band top and 0.08 eV below the conduction-band bottom. It takes more than one electron at once (negative U), and there the charge −2 lies 0.23 eV higher.", "Counting from the valence-band top, the study from r²SCAN+rVV10's energies, in the same gap, has (+1/−1) at 0.98 eV; (−1/−3) at 3.04 eV. Not all of that study's levels are settled.", "At a charge of +1, it has 4 Se at 2.71 to 2.80 Å, 1 Br at 2.94 Å and 1 Ba at 3.73 Å, where Ba had 6 Se at 3.14 to 3.44 Å, 2 Br at 3.30 Å and 1 Ba at 3.69 Å (of which 2 Se are now 3.54 to 4.60 Å away and 1 Br is now 3.90 Å away), and lies 0.9 Å off the site, and 2 Se atoms have moved 0.7 to 0.9 Å towards the defect's site. At a charge of −1, it has 4 Se at 2.97 to 3.62 Å, 2 Br at 3.26 to 3.29 Å and 1 Ba at 3.52 Å, where Ba had 6 Se at 3.14 to 3.44 Å, 2 Br at 3.30 Å and 1 Ba at 3.69 Å (of which 2 Se are now 3.65 Å away). At a charge of −3, it has 4 Se at 2.67 to 3.61 Å, 2 Br at 3.25 to 3.44 Å and 1 Ba at 3.41 Å, where Ba had 6 Se at 3.14 to 3.44 Å, 2 Br at 3.30 Å and 1 Ba at 3.69 Å (of which 2 Se are now 3.72 to 3.90 Å away), and one Se atom has moved 0.8 Å away from the defect's site.", "That near the conduction-band bottom, and at so high a charge, (−1/−3) may not lie in the gap at all, given the error of the correction for the cell's size.", "HSE06 often makes so wide a gap too narrow, by a few tenths of an eV or, in the widest, by over 2 eV, so levels may lie further from one edge or both than is given, and one just inside the true gap may be missed."], "on_the_method": {"known_error": "This sort of defect wasn't checked systematically, but donors' levels deeper than 0.1 eV were 0.3 eV from measured ones on average, and anion vacancies' 0.5 eV."}}, "run_times": {"this_property": ["Our DFT code, r²SCAN single point, 2 runs (18 atoms): 13 s (16 k-points) and 21 s (75 k-points) on 4 vCPUs (AMD EPYC).", "Our DFT code, r²SCAN single point with band energies (18 atoms, 16 k-points, bands at 37 k-points): 15 s on 16 vCPUs (AMD EPYC).", "Our DFT code, r²SCAN single point with band energies, 2 runs (18 atoms, 16 k-points): 19 s (bands at 6 k-points) and 26 s (bands at 13 k-points) on 4 vCPUs (AMD EPYC).", "Our DFT code, HSE06 single point with band energies (18 atoms, 16 k-points, bands at 2 k-points): 2.0 min on 16 vCPUs (Intel Xeon).", "Our DFT code, r²SCAN single point with band energies (18 atoms, 32 k-points, bands at 4 k-points): 9 s on 4 vCPUs (AMD EPYC).", "Our DFT code, r²SCAN DFPT Γ-point phonons, permittivity and Born charges with their ground state (18 atoms, 32 k-points, further k-points of its own for the field's response): 92 s on 16 vCPUs (Intel Xeon).", "pydefect, finite-size charge corrections, 34 runs: 2 to 4 s each on 4 vCPUs (AMD EPYC), summing to 89 s.", "Its runs, timed or not, include those on the perfect crystal, and the semilocal search for the defect's structures."]}}